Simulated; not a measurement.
{"formula": "Sr2In2Ga", "space_group": "C2/m", "property": "plasma frequency and Fermi velocity", "method": {"name": "r²SCAN", "program": "The DFT code and BoltzTraP2 26.3.1", "known_error": "In our tests on 28 metals, its plasma frequencies missed the measured ones by 13% in the median and were mostly too high, most of all in the magnets Fe and FeSn, at 1.7 and 2.6 times the measured."}, "notes": ["BoltzTraP2 interpolated the bands from 614 irreducible k-points. The sums over the Fermi surface are at 300 K, without spin–orbit coupling. The plasma frequency is Drude's, unscreened. All electrons are taken to have one mean free path λ, which isn't calculated. Correlations that make electrons heavier are left out."], "structure": {"cell": {"a": 11.916, "b": 4.756, "c": 12.03, "beta": 117.22}, "sites": [["Sr", "4i", 0.0056, 0, 0.3336], ["Sr", "4i", 0.1893, 0, 0.1135], ["In", "4i", 0.3452, 0, 0.4474], ["In", "4i", 0.4798, 0, 0.1159], ["Ga", "4i", 0.2882, 0, 0.661]], "relaxed_in": "r²SCAN", "starting_structure": "a calculated one from the Alexandria database"}, "values": {"plasma_frequency_eV": 2.68, "rms_fermi_velocity_1e5_m_per_s": 4.94, "resistivity_times_mean_free_path_1e-16_ohm_m2": 35.1, "lowest_plasma_frequency_eV": 1.77, "highest_plasma_frequency_eV": 3.64, "resistivity_times_mean_free_path_along_best_axis_1e-16_ohm_m2": 18.9, "resistivity_times_mean_free_path_along_worst_axis_1e-16_ohm_m2": 81.7}, "ground_state": {"method": "r²SCAN", "program": "dft", "energy_above_hull_meV_per_atom": 30, "magnetic_order": "none"}, "notes_on_the_results": {"notes": ["The plasma frequency is 3.64 eV along b, 2.26 at 4° from [101] and 1.77 at 3° from [10−1], with a root mean square of 2.68. On their own k-mesh, these sums have 0.34 states per eV and atom at the Fermi level.", "The resistivity times λ is 18.9 × 10⁻¹⁶ Ω m² along b, 49.0 along [101] and 81.7 at 2° from [10−1], with a harmonic mean of 35.1."]}, "run_times": {"this_property": ["r²SCAN single point with band energies, 5 runs (10 atoms, 192 k-points): from 13 s (bands at 82 k-points) to 30 s (bands at 221 k-points) on 16 vCPUs, summing to 1.9 min.", "BoltzTraP2, band interpolation and Boltzmann transport, 3 runs (10 atoms, 6 bands): from 4 s (82 irreducible k-points) to 5 s (614 irreducible k-points) on 4 vCPUs (AMD EPYC), summing to 13 s.", "Together these used 32 vCPU-minutes."]}}